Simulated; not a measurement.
{"subject": "Diffusion of Cl along the Σ17 (410)[001] symmetric tilt boundary of Cu (fcc)", "series": ["Solutes and the host's own atoms diffusing along the Σ17 (410)[001] symmetric tilt boundary of Cu (fcc), in which the moving element changes", "Diffusion of Cl along grain boundaries of Cu (fcc), in which the boundary changes", "Diffusion of Cl along the Σ17 (410)[001] symmetric tilt boundary of metals, in which the host changes"], "method": "Plane-wave PAW r²SCAN, at a cutoff of 450 eV, with no spin–orbit coupling, zero-point energy, tunnelling or entropy. The periodic cell has 162 sites and one defect, 9.1 Å from its images. Its size is fixed, as are the atoms at its second boundary, 12.0 Å away. The perfect crystal's cell has 108 sites, and meshes that are about as dense. A learned potential proposed the defect's forms and the hops between them, some of several atoms at once, within about 4.5 Å of the boundary. An optimiser of ours then relaxed on r²SCAN's forces the forms that might be lowest, and the forms and saddles of the lowest routes, aiming at 0.03 eV/Å, on 4 k-points and with a Gaussian smearing of 0.25 eV. Those runs had no spin. It passed by those of the host's hops that the potential, corrected by the case's DFT results, put about 0.3 eV or more under their route's top. Hops in which atoms pass from site to site in a ring round the cell were left out. Each relaxed hop was traced from end to end, in steps that move no atom by more than about 1 Å, so a short one may have no points but its ends and its top. No frequencies were calculated. Each energy is a single point on 32 k-points, with a search for lower electronic states, extrapolated from a smearing of 0.15 eV. There the program solves a few k-points and interpolates to the rest, and the search's trials take a coarser mesh. The other methods are such single points on r²SCAN's deciding structures, on 32 k-points, scaled to their own volume of Cu: PBEsol (390 eV, lengths × 0.9964) and RPBE (390 eV, lengths × 1.0269). Lengths, charges and moments are r²SCAN's. A route is a chain of hops that carries Cl on without end, at least partly along the named direction, and its migration barrier is its highest point over that defect's lowest form. A guest and its vacancy or extra atom travel together, within about half the cell's width, so routes on which they part are left out. Each activation energy counts from the lowest state in its own cell, so where the boundary binds the mover it can have a higher one than the crystal and still carry more. An activation energy adds the cost of forming that defect from the lowest state of Cl in the same cell, with the host's atoms taken from or given to the perfect crystal.", "known_errors": "In random cases without a gap, a second search, twice as hard and on another potential, changed the easiest direction's value by 0.03 eV on average (2% of the mean value), and by over 0.1 eV in 4 of 32, and the other direction's by 0.02 eV on average (1% of the mean value), and by over 0.1 eV in 3 of 32. In tests, mostly of metals' grain boundaries, a new search in a cell of about twice the area changed the easiest direction's value by 0.15 eV on average (8% of the mean value), and by over 0.1 eV in 7 of 12, and the other direction's by 0.13 eV on average (6% of the mean value), and by over 0.1 eV in 3 of 11. One ordered boundary or interface at 0 K isn't a real one, which is more disordered and has many routes.", "lab_check": "This sort missed its lab check, of activation energies in metals. Differences between guests in one metal were off by 0.41 eV, or 148% of their measured size. Differences between metals' self-diffusion were off by 0.50 eV, or 54% of their measured size. Most guests' measurements are of the triple product, which includes segregation, and were compared with the route's top over the guest in the perfect crystal. The median of three of our higher-energy boundaries stood for a polycrystal. Each was taken in its easiest direction, though a real polycrystal needs the harder ones too.", "clean_boundary": {"method": "r²SCAN", "crystal": "fcc", "sigma": 17, "disorientation_deg": 28.07, "energy_J_m2": 0.984, "excess_volume_A": 0.25, "work_of_separation_J_m2": 2.79, "roomiest_hole_radius_A": 2.03, "roomiest_hole_radius_in_the_bulk_A": 1.79, "repeat_in_coincidence_cells": 1, "found_by": "A search of 1,750 trials on interatomic potentials, ranked by the learned PET-MAD, varied the grains' slide, the boundary's number of atoms and its repeat, at the crystal's composition. r²SCAN relaxed the lowest candidates, and this is the lowest of those that ended soundly, or the simplest that ties with it."}, "doubts": ["Some of these results are doubtful; see the notes after them."], "in_the_perfect_crystal": [{"defect": "Cl on a site", "searched": {"PET-MAD": {"starts": 5, "forms": 1}, "r²SCAN": {"forms": 1}}, "forms": [{"form": "A", "Cl": {"neighbours_A": {"Cu": [2.6, 2.6, 2.6, 2.61, 2.61, 2.61, 2.61, 2.62, 2.62, 2.62, 2.62, 2.62]}, "next_atom_beyond_those_A": 3.58, "Voronoi_volume_A3": 12.6, "from_the_nearest_Cu_site_A": 0.01, "Bader_charge_e": -0.61}, "over_the_lowest_form_eV": {"r²SCAN": 0.0}}], "lowest_form_over_the_lowest_state_of_Cl_here_eV": {"r²SCAN": 0.0, "PBEsol": 0.0, "RPBE": 0.0}}, {"defect": "Cl in place of Cu, with one Cu vacancy", "searched": {"PET-MAD": {"starts": 20, "forms": 5, "paths": 17}, "r²SCAN": {"forms": 2, "paths": 1, "further_tops_looked_at": 3}}, "forms": [{"form": "A", "Cl": {"neighbours_A": {"Cu": [2.33, 2.33, 2.33, 2.33]}, "next_atom_beyond_those_A": 2.82, "Voronoi_volume_A3": 15.1, "from_the_nearest_Cu_site_A": 1.17, "Bader_charge_e": -0.59}, "emptiest_Cu_site_before_it_was_emptied": {"neighbours_A": {"Cu": [2.53, 2.53, 2.53, 2.53, 2.53, 2.53, 2.53, 2.53, 2.53, 2.53, 2.53, 2.53]}, "next_atom_beyond_those_A": 3.58, "Voronoi_volume_A3": 11.4}, "nearest_atom_to_that_site_now_A": 1.36, "Cl_to_that_A": 1.36, "over_the_lowest_form_eV": {"r²SCAN": 0.0}}, {"form": "B", "Cl": {"neighbours_A": {"Cu": [2.58, 2.58, 2.59, 2.59, 2.6, 2.6, 2.61, 2.62, 2.63, 2.63, 2.67, 2.68]}, "next_atom_beyond_those_A": 3.56, "Voronoi_volume_A3": 12.6, "from_the_nearest_Cu_site_A": 0.04, "Bader_charge_e": -0.61}, "emptiest_Cu_site_before_it_was_emptied": {"neighbours_A": {"Cu": [2.53, 2.53, 2.53, 2.53, 2.53, 2.53, 2.53, 2.53, 2.53, 2.53, 2.53, 2.53]}, "next_atom_beyond_those_A": 3.58, "Voronoi_volume_A3": 11.4}, "nearest_atom_to_that_site_now_A": 2.43, "Cl_to_that_A": 4.42, "over_the_lowest_form_eV": {"r²SCAN": 0.86}}], "lowest_form_over_the_lowest_state_of_Cl_here_eV": {"r²SCAN": 0.28, "PBEsol": 0.47, "RPBE": 0.24}, "main_hops": [{"hop": 1, "between_forms": ["A", "B"], "atoms_that_move_A": [["Cu", 2.44], ["Cl", 1.21]], "Cl_at_the_top": {"neighbours_A": {"Cu": [2.37, 2.4, 2.42, 2.52, 2.59, 2.71, 2.75, 2.82, 2.86, 2.86, 2.94]}, "next_atom_beyond_those_A": 3.04, "Voronoi_volume_A3": 13.3, "Bader_charge_e": -0.6}, "top_over_its_two_ends_eV": {"r²SCAN": [1.16, 0.3]}, "top_over_the_lowest_form_eV": {"r²SCAN": 1.16}}], "lowest_route_in_any_direction": {"hops_in_a_repeat": 7, "repeat_A": 2.53, "highest_hop": 1, "migration_barrier_eV": {"r²SCAN": 1.16, "PBEsol": 1.12, "RPBE": 1.01}}}, {"defect": "Cl as an interstitial, or on a site beside an interstitial Cu atom", "not_calculated": "The learned potential put this defect's forms, and any routes that it found, over 1 eV above another's."}], "at_the_boundary": [{"defect": "Cl on a site", "searched": {"PET-MAD": {"starts": 28, "forms": 12}, "r²SCAN": {"forms": 2}}, "forms": [{"form": "A", "Cl": {"height_A": 0.86, "neighbours_A": {"Cu": [2.24, 2.28, 2.36, 2.43]}, "next_atom_beyond_those_A": 2.76, "Voronoi_volume_A3": 14.4, "from_the_nearest_Cu_site_A": 0.75, "Bader_charge_e": -0.61}, "over_the_lowest_form_eV": {"r²SCAN": 0.0}}]}, {"defect": "Cl in place of Cu, with one Cu vacancy", "searched": {"PET-MAD": {"starts": 256, "forms": 191, "paths": 348}, "r²SCAN": {"forms": 16, "paths": 14, "further_tops_looked_at": 15}}, "forms": [{"form": "A", "Cl": {"height_A": 0.01, "neighbours_A": {"Cu": [2.43, 2.44, 2.45, 2.63, 2.64, 2.88]}, "next_atom_beyond_those_A": 3.27, "Voronoi_volume_A3": 16.7, "from_the_nearest_Cu_site_A": 1.3, "Bader_charge_e": -0.61}, "emptiest_Cu_site_before_it_was_emptied": {"height_A": 1.15, "neighbours_A": {"Cu": [2.31, 2.37, 2.43, 2.43, 2.43, 2.48, 2.55, 2.55, 2.65, 2.65]}, "next_atom_beyond_those_A": 3.39, "Voronoi_volume_A3": 11.9}, "nearest_atom_to_that_site_now_A": 1.31, "Cl_to_that_A": 1.31, "over_the_lowest_form_eV": {"r²SCAN": 0.0}}, {"form": "B", "Cl": {"height_A": 0.88, "neighbours_A": {"Cu": [2.24, 2.28, 2.36, 2.4]}, "next_atom_beyond_those_A": 2.7, "Voronoi_volume_A3": 14.1, "from_the_nearest_Cu_site_A": 0.69, "Bader_charge_e": -0.61}, "emptiest_Cu_site_before_it_was_emptied": {"height_A": 0.0, "neighbours_A": {"Cu": [2.37, 2.37, 2.38, 2.38, 2.38, 2.38, 2.43, 2.43, 2.54, 2.54]}, "next_atom_beyond_those_A": 3.29, "Voronoi_volume_A3": 10.8}, "nearest_atom_to_that_site_now_A": 2.16, "Cl_to_that_A": 4.86, "over_the_lowest_form_eV": {"r²SCAN": 0.79}}, {"form": "C", "Cl": {"height_A": 0.86, "neighbours_A": {"Cu": [2.28, 2.29, 2.29, 2.35, 2.64, 2.75]}, "next_atom_beyond_those_A": 3.15, "Voronoi_volume_A3": 14.7, "from_the_nearest_Cu_site_A": 0.97, "Bader_charge_e": -0.61}, "emptiest_Cu_site_before_it_was_emptied": {"height_A": 1.15, "neighbours_A": {"Cu": [2.31, 2.37, 2.43, 2.43, 2.43, 2.48, 2.55, 2.55, 2.65, 2.65]}, "next_atom_beyond_those_A": 3.39, "Voronoi_volume_A3": 11.9}, "nearest_atom_to_that_site_now_A": 2.12, "Cl_to_that_A": 2.8, "over_the_lowest_form_eV": {"r²SCAN": 0.85}}, {"form": "D", "Cl": {"height_A": 0.67, "neighbours_A": {"Cu": [2.32, 2.36, 2.38, 2.46, 2.61, 2.8, 2.82]}, "next_atom_beyond_those_A": 2.94, "Voronoi_volume_A3": 14.8, "from_the_nearest_Cu_site_A": 1.13, "Bader_charge_e": -0.58}, "emptiest_Cu_site_before_it_was_emptied": {"height_A": 0.0, "neighbours_A": {"Cu": [2.37, 2.37, 2.38, 2.38, 2.38, 2.38, 2.43, 2.43, 2.54, 2.54]}, "next_atom_beyond_those_A": 3.29, "Voronoi_volume_A3": 10.8}, "nearest_atom_to_that_site_now_A": 1.29, "Cl_to_that_A": 1.29, "over_the_lowest_form_eV": {"r²SCAN": 0.96}}, {"form": "E", "Cl": {"height_A": 0.87, "neighbours_A": {"Cu": [2.28, 2.29, 2.29, 2.34, 2.64, 2.72]}, "next_atom_beyond_those_A": 3.12, "Voronoi_volume_A3": 14.6, "from_the_nearest_Cu_site_A": 0.94, "Bader_charge_e": -0.61}, "emptiest_Cu_site_before_it_was_emptied": {"height_A": 1.15, "neighbours_A": {"Cu": [2.31, 2.37, 2.43, 2.43, 2.43, 2.48, 2.55, 2.55, 2.65, 2.65]}, "next_atom_beyond_those_A": 3.39, "Voronoi_volume_A3": 11.9}, "nearest_atom_to_that_site_now_A": 1.69, "Cl_to_that_A": 2.8, "host_atoms_well_off_their_sites": 1, "over_the_lowest_form_eV": {"r²SCAN": 1.08}}, {"form": "F", "Cl": {"height_A": 1.66, "neighbours_A": {"Cu": [2.23, 2.26, 2.34, 2.42, 2.59, 2.61, 2.83]}, "next_atom_beyond_those_A": 3.24, "Voronoi_volume_A3": 14.7, "from_the_nearest_Cu_site_A": 1.34, "Bader_charge_e": -0.61}, "emptiest_Cu_site_before_it_was_emptied": {"height_A": 1.85, "neighbours_A": {"Cu": [2.37, 2.43, 2.43, 2.49, 2.56, 2.56, 2.59, 2.59, 2.59, 2.59, 2.62, 2.85]}, "next_atom_beyond_those_A": 3.44, "Voronoi_volume_A3": 11.7}, "nearest_atom_to_that_site_now_A": 1.4, "Cl_to_that_A": 1.4, "over_the_lowest_form_eV": {"r²SCAN": 1.56}}], "lowest_form_over_the_lowest_state_of_Cl_here_eV": {"r²SCAN": 0.0, "PBEsol": 0.0, "RPBE": 0.0}, "main_hops": [{"hop": 1, "between_forms": ["C", "C"], "atoms_that_move_A": [["Cl", 1.94]], "Cl_at_the_top": {"height_A": 0.65, "neighbours_A": {"Cu": [2.24, 2.25, 2.39, 2.5, 2.52]}, "next_atom_beyond_those_A": 2.91, "Voronoi_volume_A3": 14.4, "Bader_charge_e": -0.61}, "top_over_its_two_ends_eV": {"r²SCAN": [0.12, 0.12]}, "top_over_the_lowest_form_eV": {"r²SCAN": 0.97}}, {"hop": 2, "between_forms": ["one that isn't listed", "B"], "atoms_that_move_A": [["Cu", 1.79]], "Cu_at_the_top": {"height_A": 0.47, "neighbours_A": {"Cu": [2.36, 2.37, 2.38, 2.45, 2.53, 2.54, 2.65, 2.74, 2.81, 2.94]}, "next_atom_beyond_those_A": 3.25, "Voronoi_volume_A3": 13.7, "Bader_charge_e": 0.06}, "top_over_the_lowest_form_eV": {"r²SCAN": 1.16}}, {"hop": 3, "between_forms": ["one that isn't listed", "B"], "atoms_that_move_A": [["Cu", 1.88], ["Cl", 0.94]], "Cl_at_the_top": {"height_A": 0.91, "neighbours_A": {"Cu": [2.24, 2.28, 2.4, 2.41]}, "next_atom_beyond_those_A": 2.73, "Voronoi_volume_A3": 14.1, "Bader_charge_e": -0.61}, "top_over_the_lowest_form_eV": {"r²SCAN": 1.19}}, {"hop": 4, "between_forms": ["E", "B"], "atoms_that_move_A": [["Cu", 1.9], ["Cu", 1.61]], "Cu_at_the_top": {"height_A": 0.54, "neighbours_A": {"Cu": [2.37, 2.38, 2.4, 2.43, 2.52, 2.55, 2.6, 2.73, 2.73, 2.84]}, "next_atom_beyond_those_A": 3.11, "Voronoi_volume_A3": 12.9, "Bader_charge_e": 0.04}, "top_over_its_two_ends_eV": {"r²SCAN": [0.18, 0.47]}, "top_over_the_lowest_form_eV": {"r²SCAN": 1.26}}, {"hop": 5, "between_forms": ["D", "F"], "atoms_that_move_A": [["Cu", 2.29], ["Cl", 1.5]], "Cl_at_the_top": {"height_A": 1.58, "neighbours_A": {"Cu": [2.23, 2.41, 2.43, 2.48, 2.48]}, "next_atom_beyond_those_A": 2.75, "Voronoi_volume_A3": 13.7, "Bader_charge_e": -0.6}, "top_over_its_two_ends_eV": {"r²SCAN": [0.86, 0.25]}, "top_over_the_lowest_form_eV": {"r²SCAN": 1.81}}], "lowest_route_along_[001]": {"hops_in_a_repeat": 13, "repeat_A": {"[001]": 3.58, "[1-40]": 0.0}, "highest_hop": 4, "migration_barrier_eV": {"r²SCAN": 1.26, "PBEsol": 1.18, "RPBE": 1.09}}, "lowest_route_along_[1-40]": {"hops_in_a_repeat": 16, "repeat_A": {"[001]": 1.79, "[1-40]": 7.37}, "highest_hop": 5, "migration_barrier_eV": {"r²SCAN": 1.81, "PBEsol": 1.68, "RPBE": 1.56}}}, {"defect": "Cl as an interstitial, or on a site beside an interstitial Cu atom", "searched": {"PET-MAD": {"starts": 171, "forms": 68, "paths": 1345}, "r²SCAN": {"forms": 20, "paths": 14, "further_tops_looked_at": 39}}, "forms": [{"form": "A", "Cl": {"height_A": 0.86, "neighbours_A": {"Cu": [2.28, 2.28, 2.32, 2.35]}, "next_atom_beyond_those_A": 2.67, "Voronoi_volume_A3": 14.0, "from_the_nearest_Cu_site_A": 1.0, "Bader_charge_e": -0.6}, "Cu_atom_farthest_off_a_site": {"height_A": 0.32, "neighbours_A": {"Cu": [2.33, 2.34, 2.37, 2.4, 2.42, 2.47, 2.49, 2.52, 2.62], "Cl": [2.67]}, "next_atom_beyond_those_A": 3.19, "Voronoi_volume_A3": 11.6, "from_the_nearest_Cu_site_A": 1.79}, "Cl_to_that_A": 2.67, "host_atoms_well_off_their_sites": 1, "over_the_lowest_form_eV": {"r²SCAN": 0.0}}, {"form": "B", "Cl": {"height_A": 0.02, "neighbours_A": {"Cu": [2.33, 2.35, 2.36, 2.5, 2.53]}, "next_atom_beyond_those_A": 2.96, "Voronoi_volume_A3": 14.3, "from_the_nearest_Cu_site_A": 0.71, "Bader_charge_e": -0.59}, "Cu_atom_farthest_off_a_site": {"height_A": 0.0, "neighbours_A": {"Cl": [2.33], "Cu": [2.37, 2.37, 2.39, 2.4, 2.41, 2.41, 2.63, 2.63, 2.76, 2.76]}, "next_atom_beyond_those_A": 3.72, "Voronoi_volume_A3": 11.2, "from_the_nearest_Cu_site_A": 1.62}, "Cl_to_that_A": 2.33, "host_atoms_well_off_their_sites": 1, "over_the_lowest_form_eV": {"r²SCAN": 0.06}}, {"form": "C", "Cl": {"height_A": 0.87, "neighbours_A": {"Cu": [2.26, 2.29, 2.34, 2.44]}, "next_atom_beyond_those_A": 2.85, "Voronoi_volume_A3": 14.6, "from_the_nearest_Cu_site_A": 0.81, "Bader_charge_e": -0.6}, "Cu_atom_farthest_off_a_site": {"height_A": 0.15, "neighbours_A": {"Cu": [2.31, 2.32, 2.32, 2.34, 2.35, 2.36, 2.38, 2.5, 2.54, 2.58, 3.0]}, "next_atom_beyond_those_A": 3.58, "Voronoi_volume_A3": 10.4, "from_the_nearest_Cu_site_A": 1.86}, "Cl_to_that_A": 5.03, "host_atoms_well_off_their_sites": 1, "over_the_lowest_form_eV": {"r²SCAN": 0.12}}, {"form": "D", "Cl": {"height_A": 0.21, "neighbours_A": {"Cu": [2.29, 2.3, 2.36, 2.37, 2.52, 2.54, 2.64]}, "next_atom_beyond_those_A": 3.15, "Voronoi_volume_A3": 13.5, "from_the_nearest_Cu_site_A": 1.58, "Bader_charge_e": -0.64}, "Cu_atom_farthest_off_a_site": {"height_A": 0.12, "neighbours_A": {"Cl": [2.29], "Cu": [2.31, 2.33, 2.36, 2.38, 2.41, 2.42, 2.57, 2.64, 2.96]}, "next_atom_beyond_those_A": 3.4, "Voronoi_volume_A3": 11.6, "from_the_nearest_Cu_site_A": 1.82}, "Cl_to_that_A": 2.29, "host_atoms_well_off_their_sites": 3, "over_the_lowest_form_eV": {"r²SCAN": 0.37}}, {"form": "E", "Cl": {"height_A": 1.66, "neighbours_A": {"Cu": [2.27, 2.42, 2.42, 2.43, 2.45, 2.49, 2.5, 2.65, 2.67, 2.94, 2.98]}, "next_atom_beyond_those_A": 3.37, "Voronoi_volume_A3": 11.9, "from_the_nearest_Cu_site_A": 0.64, "Bader_charge_e": -0.63}, "Cu_atom_farthest_off_a_site": {"height_A": 0.38, "neighbours_A": {"Cu": [2.34, 2.39, 2.39, 2.44, 2.44, 2.47, 2.48, 2.55, 2.55], "Cl": [2.42]}, "next_atom_beyond_those_A": 3.31, "Voronoi_volume_A3": 11.2, "from_the_nearest_Cu_site_A": 1.83}, "Cl_to_that_A": 2.42, "host_atoms_well_off_their_sites": 1, "over_the_lowest_form_eV": {"r²SCAN": 1.16}}, {"form": "F", "Cl": {"height_A": 1.72, "neighbours_A": {"Cu": [2.27, 2.32, 2.39, 2.48, 2.68, 2.77, 2.81]}, "next_atom_beyond_those_A": 3.04, "Voronoi_volume_A3": 14.3, "from_the_nearest_Cu_site_A": 0.48, "Bader_charge_e": -0.61}, "Cu_atom_farthest_off_a_site": {"height_A": 0.47, "neighbours_A": {"Cu": [2.34, 2.37, 2.39, 2.45, 2.46, 2.48, 2.51, 2.54, 2.57, 2.62]}, "next_atom_beyond_those_A": 3.29, "Voronoi_volume_A3": 12.4, "from_the_nearest_Cu_site_A": 1.63}, "Cl_to_that_A": 3.52, "host_atoms_well_off_their_sites": 3, "over_the_lowest_form_eV": {"r²SCAN": 1.17}}], "main_hops": [{"hop": 1, "between_forms": ["C", "D"], "atoms_that_move_A": [["Cu", 2.14], ["Cu", 2.05], ["Cu", 1.97], ["Cl", 1.08]], "Cl_at_the_top": {"height_A": 0.32, "neighbours_A": {"Cu": [2.25, 2.31, 2.33, 2.35, 2.57, 2.63]}, "next_atom_beyond_those_A": 2.93, "Voronoi_volume_A3": 14.2, "Bader_charge_e": -0.61}, "top_over_its_two_ends_eV": {"r²SCAN": [0.57, 0.32]}, "top_over_the_lowest_form_eV": {"r²SCAN": 0.69}}, {"hop": 2, "between_forms": ["E", "one that isn't listed"], "atoms_that_move_A": [["Cu", 1.9], ["Cu", 1.73], ["Cl", 1.21]], "Cl_at_the_top": {"height_A": 1.6, "neighbours_A": {"Cu": [2.34, 2.41, 2.42, 2.47, 2.51, 2.53, 2.57, 2.62, 2.67]}, "next_atom_beyond_those_A": 2.98, "Voronoi_volume_A3": 12.2, "Bader_charge_e": -0.62}, "top_over_the_lowest_form_eV": {"r²SCAN": 1.24}}, {"hop": 3, "between_forms": ["A", "one that isn't listed"], "atoms_that_move_A": [["Cu", 2.42], ["Cu", 1.84]], "Cu_at_the_top": {"height_A": 0.89, "neighbours_A": {"Cu": [2.29, 2.37, 2.43, 2.45, 2.59, 2.67, 2.81, 2.84], "Cl": [2.29]}, "next_atom_beyond_those_A": 3.0, "Voronoi_volume_A3": 13.3, "Bader_charge_e": 0.13}, "top_over_the_lowest_form_eV": {"r²SCAN": 1.28}}, {"hop": 4, "between_forms": ["E", "F"], "atoms_that_move_A": [["Cu", 2.04], ["Cu", 1.97], ["Cl", 1.76]], "Cl_at_the_top": {"height_A": 1.67, "neighbours_A": {"Cu": [2.25, 2.3, 2.31, 2.51, 2.53, 2.61, 2.66]}, "next_atom_beyond_those_A": 2.86, "Voronoi_volume_A3": 12.9, "Bader_charge_e": -0.63}, "top_over_its_two_ends_eV": {"r²SCAN": [0.15, 0.14]}, "top_over_the_lowest_form_eV": {"r²SCAN": 1.31}}], "lowest_route_along_[001]": {"hops_in_a_repeat": 7, "repeat_A": {"[001]": 3.57, "[1-40]": 0.0}, "highest_hop": 1, "migration_barrier_eV": {"r²SCAN": 0.69, "PBEsol": 0.76, "RPBE": 0.62}}, "lowest_route_along_[1-40]": {"hops_in_a_repeat": 11, "repeat_A": {"[001]": 1.79, "[1-40]": 7.37}, "highest_hop": 4, "migration_barrier_eV": {"r²SCAN": 1.31, "PBEsol": 1.32, "RPBE": 1.15}}}], "result": {"in the perfect crystal": {"carried_in_r²SCAN_by": "Cl in place of Cu, with one Cu vacancy", "activation_energy_eV": {"r²SCAN": 1.44, "PBEsol": 1.6, "RPBE": 1.24}}, "along [001]": {"carried_in_r²SCAN_by": "Cl as an interstitial, or on a site beside an interstitial Cu atom", "activation_energy_eV": {"r²SCAN": 1.24, "PBEsol": 1.16, "RPBE": 1.09}}, "along [1-40]": {"carried_in_r²SCAN_by": "Cl in place of Cu, with one Cu vacancy", "activation_energy_eV": {"r²SCAN": 1.81, "PBEsol": 1.68, "RPBE": 1.56}}, "segregation_energy_eV_negative_if_bound": {"r²SCAN": -1.62, "PBEsol": -1.35, "RPBE": -1.39}, "easiest_top_over_the_lowest_state_in_the_perfect_crystal_eV": {"r²SCAN": -0.37, "PBEsol": -0.2, "RPBE": -0.31}, "easiest_direction_less_the_perfect_crystal_eV": {"r²SCAN": -0.2, "PBEsol": -0.44, "RPBE": -0.16}, "agreement": "The methods agree on the sign. In r²SCAN, PBEsol and RPBE the activation energy is lower along the boundary. They span 0.28 eV, or 64% of the largest.", "with_the_segregation_energy_counted": {"about": "That difference plus the segregation energy is the change in the activation energy of the flux of Cl, while it's dilute and in equilibrium with the perfect crystal. A strongly bound one soon fills its sites, and then gains less.", "easiest_direction_less_the_perfect_crystal_eV": {"r²SCAN": -1.82, "PBEsol": -1.79, "RPBE": -1.55}, "agreement": "The methods agree on the sign. In r²SCAN, PBEsol and RPBE that flux has a lower activation energy along the boundary. They span 0.27 eV, or 15% of the largest."}, "log10_rates": {"about": "The common logarithm of (kT/h) exp(−E/kT), per second, with that activation energy as E. The prefactor is assumed, and entropies and correlation are left out, so it may be off by a few powers of ten.", "at_100_C": {"easiest direction": {"r²SCAN": -3.9, "PBEsol": -2.8, "RPBE": -1.8, "spread": 2.1}, "perfect crystal": {"r²SCAN": -6.6, "PBEsol": -8.7, "RPBE": -3.9, "spread": 4.8}}, "at_400_C": {"easiest direction": {"r²SCAN": 3.9, "PBEsol": 4.5, "RPBE": 5.0, "spread": 1.1}, "perfect crystal": {"r²SCAN": 2.4, "PBEsol": 1.2, "RPBE": 3.9, "spread": 2.7}}}}, "structures": {"of": "Cl as an interstitial, or on a site beside an interstitial Cu atom, at the boundary, relaxed in r²SCAN", "cell_A": [[5.3635, -7.3714, 0.0], [5.3635, 7.3714, 0.0], [0.0, 0.0, 23.923]], "boundary_at_z_A": 11.96, "symbols": "Cu Cu Cu Cu Cu Cu Cu Cu Cu Cu Cu Cu Cu Cu Cu Cu Cu Cu Cu Cu Cu Cu Cu Cu Cu Cu Cu Cu Cu Cu Cu Cu Cu Cu Cu Cu Cu Cu Cu Cu Cu Cu Cu Cu Cu Cu Cu Cu Cu Cu Cu Cu Cu Cu Cu Cu Cu Cu Cu Cu Cu Cu Cu Cu Cu Cu Cu Cu Cu Cu Cu Cu Cu Cu Cu Cu Cu Cu Cu Cu Cu Cu Cu Cu Cu Cu Cu Cu Cu Cu Cu Cu Cu Cu Cu Cu Cu Cu Cu Cu Cu Cu Cu Cu Cu Cu Cu Cu Cu Cu Cu Cu Cu Cu Cu Cu Cu Cu Cu Cu Cu Cu Cu Cu Cu Cu Cu Cu Cu Cu Cu Cu Cu Cu Cu Cu Cu Cu Cu Cu Cu Cu Cu Cu Cu Cu Cu Cu Cu Cu Cu Cu Cu Cu Cu Cu Cu Cu Cu Cu Cu Cu Cl", "lowest_form_A": [[1.79, 3.15, 0.0], [0.0, 5.0, 0.0], [1.79, 6.81, 0.0], [0.0, 1.58, 1.15], [0.0, 7.17, 1.53], [1.79, 5.32, 1.85], [1.79, 5.32, 22.07], [0.0, 7.17, 22.39], [0.0, 1.58, 22.77], [5.36, 3.15, 0.0], [3.58, 5.0, 0.0], [5.36, 6.81, 0.0], [3.58, 1.58, 1.15], [3.58, 7.17, 1.53], [5.36, 5.32, 1.85], [5.36, 5.32, 22.07], [3.58, 7.17, 22.39], [3.58, 1.58, 22.77], [8.94, 3.15, 0.0], [7.15, 5.0, 0.0], [8.94, 6.81, 0.0], [7.15, 1.58, 1.15], [7.15, 7.17, 1.53], [8.94, 5.32, 1.85], [8.94, 5.32, 22.07], [7.15, 7.17, 22.39], [7.15, 1.58, 22.77], [0.0, 3.72, 2.17], [1.79, 2.02, 2.71], [0.0, 0.2, 3.18], [0.01, 5.83, 3.59], [1.79, 4.14, 4.0], [0.0, 2.43, 4.4], [1.79, 0.68, 4.85], [1.79, 6.3, 5.32], [0.01, 4.58, 5.75], [1.78, 2.84, 6.15], [0.01, 1.14, 6.57], [0.03, 6.78, 7.04], [1.8, 5.01, 7.46], [0.04, 3.31, 7.92], [1.78, 1.58, 8.31], [1.86, 7.23, 8.71], [0.11, 5.5, 9.2], [1.8, 3.7, 9.73], [0.02, 2.1, 10.18], [1.74, 0.28, 10.37], [2.16, 5.76, 10.81], [0.1, 3.79, 12.47], [1.9, 2.24, 11.99], [1.82, 5.68, 13.15], [1.81, 0.14, 13.54], [0.0, 1.87, 13.96], [1.84, 3.54, 14.26], [0.02, 5.25, 14.75], [1.79, 7.08, 15.23], [1.8, 1.45, 15.66], [0.01, 3.16, 16.06], [1.79, 4.89, 16.46], [0.0, 6.64, 16.91], [-0.0, 1.03, 17.37], [1.79, 2.76, 17.8], [-0.0, 4.49, 18.19], [1.78, 6.22, 18.61], [1.78, 0.61, 19.07], [-0.0, 2.37, 19.52], [1.78, 4.09, 19.93], [-0.0, 5.79, 20.33], [-0.0, 0.17, 20.74], [1.79, 1.99, 21.21], [-0.0, 3.7, 21.75], [3.58, 3.72, 2.18], [5.37, 2.02, 2.72], [3.58, 0.2, 3.19], [3.58, 5.83, 3.59], [5.37, 4.14, 4.0], [3.58, 2.43, 4.4], [5.37, 0.68, 4.86], [5.38, 6.3, 5.31], [3.58, 4.57, 5.74], [5.38, 2.86, 6.11], [3.58, 1.13, 6.56], [3.59, 6.78, 6.98], [5.38, 4.97, 7.42], [3.56, 3.26, 7.88], [5.39, 1.64, 8.22], [5.34, 7.22, 8.72], [3.63, 5.4, 9.03], [5.33, 3.65, 9.71], [3.54, 2.05, 10.09], [5.41, 0.45, 10.23], [5.14, 5.78, 10.82], [3.63, 4.12, 12.19], [5.33, 2.29, 11.96], [3.63, 0.46, 11.9], [5.33, 5.75, 13.17], [5.35, 0.13, 13.59], [3.58, 1.89, 13.87], [5.3, 3.57, 14.26], [3.56, 5.3, 14.78], [5.35, 7.08, 15.24], [5.36, 1.46, 15.66], [3.58, 3.16, 16.06], [5.34, 4.89, 16.48], [3.57, 6.65, 16.93], [3.57, 1.03, 17.38], [5.36, 2.76, 17.8], [3.57, 4.48, 18.2], [5.36, 6.22, 18.62], [5.36, 0.6, 19.07], [3.58, 2.36, 19.53], [5.36, 4.09, 19.93], [3.57, 5.79, 20.33], [3.58, 0.17, 20.74], [5.36, 1.99, 21.21], [3.58, 3.7, 21.75], [7.15, 3.72, 2.18], [8.94, 2.03, 2.71], [7.15, 0.21, 3.19], [7.16, 5.83, 3.6], [8.95, 4.14, 4.0], [7.16, 2.43, 4.4], [8.95, 0.69, 4.85], [8.96, 6.3, 5.32], [7.18, 4.57, 5.74], [8.97, 2.86, 6.16], [7.18, 1.14, 6.56], [7.16, 6.77, 7.01], [8.98, 5.04, 7.49], [7.18, 3.3, 7.91], [8.98, 1.62, 8.32], [8.95, 7.24, 8.72], [7.05, 5.47, 9.08], [9.06, 3.72, 9.64], [7.22, 2.12, 10.11], [8.97, 0.32, 10.41], [10.67, 5.98, 11.64], [6.99, 3.94, 12.57], [8.9, 2.23, 12.06], [7.09, 0.5, 11.94], [8.92, 5.72, 13.27], [8.91, 0.1, 13.51], [7.12, 1.89, 13.91], [8.93, 3.53, 14.28], [7.11, 5.29, 14.8], [8.93, 7.09, 15.26], [8.93, 1.44, 15.65], [7.14, 3.17, 16.06], [8.94, 4.89, 16.45], [7.14, 6.65, 16.93], [7.15, 1.03, 17.37], [8.93, 2.76, 17.78], [7.15, 4.49, 18.19], [8.94, 6.22, 18.61], [8.94, 0.61, 19.07], [7.15, 2.37, 19.52], [8.93, 4.09, 19.93], [7.15, 5.79, 20.33], [7.15, 0.17, 20.74], [8.94, 2.0, 21.21], [7.15, 3.7, 21.75], [0.02, 0.53, 12.0], [2.81, -2.14, 11.1]], "top_of_the_easiest_route_A": [[1.79, 3.15, 0.0], [0.0, 5.0, 0.0], [1.79, 6.81, 0.0], [0.0, 1.58, 1.15], [0.0, 7.17, 1.53], [1.79, 5.32, 1.85], [1.79, 5.32, 22.07], [0.0, 7.17, 22.39], [0.0, 1.58, 22.77], [5.36, 3.15, 0.0], [3.58, 5.0, 0.0], [5.36, 6.81, 0.0], [3.58, 1.58, 1.15], [3.58, 7.17, 1.53], [5.36, 5.32, 1.85], [5.36, 5.32, 22.07], [3.58, 7.17, 22.39], [3.58, 1.58, 22.77], [8.94, 3.15, 0.0], [7.15, 5.0, 0.0], [8.94, 6.81, 0.0], [7.15, 1.58, 1.15], [7.15, 7.17, 1.53], [8.94, 5.32, 1.85], [8.94, 5.32, 22.07], [7.15, 7.17, 22.39], [7.15, 1.58, 22.77], [0.0, 3.72, 2.18], [1.79, 2.03, 2.71], [0.0, 0.22, 3.19], [0.0, 5.84, 3.59], [1.79, 4.15, 4.0], [0.0, 2.44, 4.41], [1.79, 0.7, 4.86], [1.78, 6.32, 5.32], [0.0, 4.59, 5.74], [1.79, 2.88, 6.14], [0.0, 1.16, 6.58], [0.0, 6.8, 7.02], [1.77, 5.02, 7.47], [0.02, 3.33, 7.92], [1.8, 1.66, 8.25], [1.79, 7.27, 8.66], [0.02, 5.48, 9.21], [1.81, 3.68, 9.77], [-0.02, 2.13, 10.14], [1.83, 0.44, 10.24], [4.32, 5.72, 11.21], [0.33, 3.74, 12.32], [1.92, 2.09, 12.01], [1.94, 5.66, 13.12], [1.77, 0.01, 13.53], [0.03, 1.84, 13.89], [1.81, 3.51, 14.29], [0.0, 5.26, 14.64], [1.81, 7.03, 15.24], [1.78, 1.39, 15.65], [0.02, 3.14, 16.04], [1.76, 4.86, 16.48], [-0.0, 6.6, 16.89], [0.01, 1.0, 17.38], [1.78, 2.73, 17.8], [-0.0, 4.46, 18.2], [1.78, 6.21, 18.61], [1.79, 0.58, 19.07], [0.0, 2.35, 19.54], [1.79, 4.08, 19.93], [0.0, 5.78, 20.34], [0.0, 0.16, 20.74], [1.79, 1.98, 21.21], [0.0, 3.7, 21.75], [3.57, 3.72, 2.17], [5.36, 2.04, 2.71], [3.58, 0.22, 3.18], [3.58, 5.84, 3.6], [5.36, 4.16, 4.0], [3.58, 2.45, 4.4], [5.36, 0.7, 4.85], [5.37, 6.32, 5.32], [3.58, 4.6, 5.76], [5.37, 2.89, 6.14], [3.59, 1.18, 6.56], [3.59, 6.82, 6.98], [5.38, 5.04, 7.46], [3.6, 3.32, 7.92], [5.38, 1.69, 8.3], [5.34, 7.24, 8.77], [3.57, 5.48, 9.02], [5.39, 3.91, 9.88], [3.65, 2.12, 10.12], [5.4, 0.35, 10.28], [6.72, 5.84, 11.41], [3.54, 3.87, 12.48], [5.25, 2.16, 12.02], [3.56, 0.34, 11.91], [5.33, 5.62, 13.31], [5.36, 0.19, 13.66], [3.53, 1.79, 13.92], [5.3, 3.45, 14.35], [3.56, 5.25, 14.86], [5.38, 7.04, 15.27], [5.35, 1.42, 15.72], [3.55, 3.12, 16.08], [5.38, 4.86, 16.48], [3.58, 6.62, 16.94], [3.56, 0.98, 17.38], [5.37, 2.75, 17.8], [3.57, 4.47, 18.2], [5.37, 6.2, 18.62], [5.36, 0.58, 19.05], [3.57, 2.35, 19.52], [5.36, 4.08, 19.93], [3.58, 5.78, 20.33], [3.58, 0.16, 20.74], [5.36, 1.98, 21.2], [3.58, 3.7, 21.75], [7.15, 3.72, 2.17], [8.94, 2.04, 2.71], [7.15, 0.22, 3.19], [7.16, 5.84, 3.59], [8.94, 4.15, 4.0], [7.15, 2.45, 4.4], [8.94, 0.71, 4.85], [8.95, 6.33, 5.31], [7.16, 4.6, 5.74], [8.94, 2.89, 6.15], [7.15, 1.18, 6.55], [7.16, 6.82, 7.01], [8.97, 5.06, 7.46], [7.13, 3.34, 7.92], [8.93, 1.64, 8.29], [8.97, 7.26, 8.71], [7.16, 5.54, 9.07], [8.93, 3.75, 9.56], [7.11, 2.17, 10.16], [8.86, 0.41, 10.34], [12.66, 5.83, 10.71], [6.92, 3.74, 12.58], [8.95, 2.16, 12.1], [7.1, 0.5, 12.0], [10.63, 6.02, 11.91], [8.98, 0.06, 13.52], [7.19, 1.83, 14.0], [8.98, 3.53, 14.3], [7.2, 5.22, 14.77], [8.92, 6.99, 15.19], [8.98, 1.41, 15.66], [7.18, 3.14, 16.07], [8.98, 4.86, 16.45], [7.17, 6.6, 16.92], [7.17, 1.0, 17.37], [8.96, 2.73, 17.8], [7.17, 4.46, 18.2], [8.95, 6.2, 18.62], [8.94, 0.59, 19.08], [7.15, 2.35, 19.52], [8.94, 4.07, 19.94], [7.16, 5.78, 20.34], [7.15, 0.16, 20.74], [8.94, 1.98, 21.21], [7.15, 3.7, 21.75], [0.03, 0.44, 11.88], [3.43, -2.62, 11.64]]}, "notes_on_the_results": {"doubts": ["For Cl as an interstitial, or on a site beside an interstitial Cu atom, at the boundary: in this narrow cell it can travel through its periodic image, by a closed row of displaced atoms or by leaving a part of itself behind, which is no lone defect's route. Such forms, and the hops whose proposed paths do so, were set aside. ", "For Cl as an interstitial, or on a site beside an interstitial Cu atom, at the boundary: its highest hop along [001] moves 4 atoms at once, by 7.2 Å in all, in a cell only 9.1 Å wide, so its barrier may depend on that width."]}, "run_times": ["search for forms and paths on the learned potential PET-MAD, 28 runs (107 to 163 atoms): 2 to 2,142 s each on 8 vCPUs (AMD EPYC, Intel Xeon).", "search for forms and paths on the learned potential PET-MAD, 3 runs (161 to 163 atoms): 2,111 to 8,730 s each on 16 vCPUs (AMD EPYC, Intel Xeon).", "force constants on the learned potential PET-MAD, from which DFT's optimiser starts, 23 runs (161 to 163 atoms): 62 to 291 s each on 8 vCPUs (AMD EPYC, Intel Xeon).", "r²SCAN relaxations of forms, paths and saddles in the DFT code, 33 runs (161 to 163 atoms): 12 to 177 s each on one H100.", "r²SCAN single point, with a search for lower electronic states, in the DFT code, 26 runs (107 to 163 atoms): 32 to 68 s each on one H100.", "PBEsol stresses of the perfect crystal, for its lattice, in the DFT code (1 atoms): 4 s on 16 vCPUs (AMD EPYC).", "PBEsol single point, with a search for lower electronic states, in the DFT code, 9 runs (161 to 163 atoms): 29 to 42 s each on one H100.", "RPBE stresses of the perfect crystal, for its lattice, in the DFT code (1 atoms): 5 s on 16 vCPUs (AMD EPYC).", "RPBE single point, with a search for lower electronic states, in the DFT code, 10 runs (161 to 163 atoms): 28 to 37 s each on one H100.", "r²SCAN single point, with a search for lower electronic states, in the DFT code (162 atoms): 60 s on one H200.", "PBEsol single point, with a search for lower electronic states, in the DFT code (162 atoms): 30 s on one H200.", "r²SCAN relaxations of forms, paths and saddles in the DFT code, 5 runs (107 to 108 atoms): 131 to 845 s each on 8 vCPUs (AMD EPYC, Intel Xeon).", "PBEsol single point, with a search for lower electronic states, in the DFT code, 4 runs (107 to 108 atoms): 364 to 733 s each on 8 vCPUs (AMD EPYC, Intel Xeon).", "RPBE single point, with a search for lower electronic states, in the DFT code, 4 runs (107 to 108 atoms): 389 to 1,819 s each on 8 vCPUs (AMD EPYC, AMD EPYC 9755, Intel Xeon).", "r²SCAN single point, with a search for lower electronic states, in the DFT code (108 atoms): 371 s on 16 vCPUs (AMD EPYC)."]}